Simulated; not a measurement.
{"material": "amorphous Hf₀.₇Si₀.₃O₂ on GaN", "family": "amorphous insulators on GaN and silicon carbide", "design": {"channel": "GaN", "host": "Hf", "guest": "Si", "share": 0.3, "nitrogen": 0}, "what": "one cell of amorphous Hf₀.₇Si₀.₃O₂", "formula": "Hf24O68Si10", "method": "Quenched from the melt with the learned potential PET-MAD, which also gave the vibrations, and relaxed with its cell in r²SCAN (our DFT code). The gap with vibrations is from one snapshot, so its difference from the gap at rest is noisy. A gap is at Γ. It passes over one filled level for every 20 anions, and up to as many empty ones that are spread over fewer than ten atoms. The optical permittivity is from r²SCAN in VASP.", "check_against_measurements": {"summary": "Barriers for holes were compared with 18 photoemission values from three groups, mostly of simple oxides on GaN. A change of insulator within one group's values was 0.63 eV off, against 1.03 eV for predicting no change, but among the metal oxides alone it was hardly better than predicting no change. Barriers for electrons failed the same check (1.6 eV off, no better than no change), and oxynitrides, the interface's own dipole and the other properties are unchecked.", "properties": {"barrier for holes": {"bar": "missed, with an error in a change of 0.63 eV, where 0.5 was allowed and predicting no change gives 1.03", "least_change_taken_as_resolved": "0.65 eV"}}, "failed": {"barrier for electrons": "an error in a change of 1.63 eV, against a bar of 0.50 and 1.60 for predicting no change"}}, "caveats": ["The hybrid's gaps of these glasses can miss those of real films by about 2 eV either way. Silica's is 9.9 eV against a measured 8.9 (Afanas'ev and Stesmans, 2000), and MgO's barriers on GaN are 2.3 eV for holes and 0.1 for electrons, against a measured 1.2 and 2.8 (Supardan and colleagues, 2019)."], "caution": "Some of these results are doubtful; see the notes after them.", "quench_ps": 14.1, "partly_crystallised": false, "density_g_cm3": 6.604, "optical_permittivity_zz": 3.335, "gap_ev": {"r2scan": 4.815, "hse06": 5.92, "dielectric_dependent_pbe0": 7.165, "dielectric_dependent_pbe0_with_vibrations": 7.332}, "cations": {"Hf": {"anions_around": 6.292, "median_bond_angstrom": 2.111}, "Si": {"anions_around": 4.1, "median_bond_angstrom": 1.637}}, "largest_force_left_ev_angstrom": 0.042, "structure_from_learned_potential": {"lattice_angstrom": [[11.352, 0.0, 0.0], [0.0, 11.352, 0.0], [0.0, 0.0, 11.352]], "sites_fractional": [["O", 0.9806, 0.854, 0.0654], ["O", 0.5821, 0.674, 0.306], ["O", 0.6904, 0.0861, 0.0151], ["O", 0.7162, 0.6487, 0.7675], ["Hf", 0.9339, 0.2905, 0.5798], ["Si", 0.7814, 0.4754, 0.4977], ["O", 0.2414, 0.0527, 0.2573], ["Hf", 0.3232, 0.414, 0.1834], ["O", 0.6304, 0.0374, 0.2546], ["O", 0.3781, 0.6668, 0.5049], ["Hf", 0.8986, 0.8788, 0.2229], ["O", 0.521, 0.08, 0.827], ["Si", 0.2279, 0.1697, 0.182], ["O", 0.3258, 0.4524, 0.6361], ["O", 0.1352, 0.1574, 0.0756], ["Hf", 0.2273, 0.6326, 0.3989], ["Hf", 0.7823, 0.356, 0.1854], ["Hf", 0.2494, 0.8941, 0.8578], ["O", 0.8401, 0.2636, 0.0503], ["Hf", 0.5622, 0.9782, 0.956], ["O", 0.6969, 0.9147, 0.4115], ["Si", 0.072, 0.357, 0.3263], ["O", 0.4735, 0.8974, 0.4319], ["Hf", 0.0162, 0.5759, 0.1928], ["O", 0.9218, 0.7059, 0.2521], ["O", 0.9035, 0.0891, 0.8993], ["O", 0.451, 0.0039, 0.6232], ["O", 0.0535, 0.9149, 0.3137], ["O", 0.4009, 0.8645, 0.9495], ["O", 0.1853, 0.5366, 0.7932], ["O", 0.1187, 0.4902, 0.3542], ["O", 0.0301, 0.2756, 0.4342], ["O", 0.8988, 0.0493, 0.1174], ["Hf", 0.5674, 0.8596, 0.2832], ["O", 0.7423, 0.9932, 0.6799], ["O", 0.5283, 0.4178, 0.8394], ["O", 0.3814, 0.4547, 0.0214], ["O", 0.7332, 0.8251, 0.1989], ["O", 0.5131, 0.5813, 0.6578], ["O", 0.2947, 0.049, 0.7867], ["Si", 0.4827, 0.5137, 0.9334], ["Hf", 0.6957, 0.6618, 0.1186], ["Hf", 0.2254, 0.5791, 0.9686], ["Hf", 0.3247, 0.894, 0.5346], ["O", 0.9753, 0.8967, 0.5933], ["O", 0.0398, 0.6091, 0.0207], ["O", 0.1864, 0.2896, 0.2649], ["Si", 0.7436, 0.7584, 0.8569], ["O", 0.3697, 0.5224, 0.3234], ["Hf", 0.9046, 0.9863, 0.7297], ["Si", 0.4127, 0.7925, 0.0755], ["O", 0.0673, 0.9344, 0.8487], ["O", 0.9533, 0.1203, 0.6071], ["O", 0.1809, 0.4779, 0.1184], ["O", 0.3905, 0.602, 0.8592], ["O", 0.4941, 0.2317, 0.3359], ["O", 0.7981, 0.704, 0.9785], ["O", 0.9662, 0.3915, 0.237], ["Hf", 0.5077, 0.5767, 0.4317], ["Hf", 0.5345, 0.1745, 0.1748], ["O", 0.5805, 0.5764, 0.0139], ["O", 0.8588, 0.8363, 0.8198], ["O", 0.1964, 0.0087, 0.5206], ["Hf", 0.995, 0.7466, 0.9135], ["O", 0.5322, 0.4102, 0.5025], ["O", 0.0164, 0.3652, 0.7031], ["O", 0.6153, 0.326, 0.1403], ["O", 0.163, 0.6218, 0.569], ["Hf", 0.4733, 0.3877, 0.6747], ["Si", 0.8255, 0.1272, 0.0178], ["O", 0.6693, 0.116, 0.4841], ["O", 0.1732, 0.7358, 0.8928], ["O", 0.3865, 0.8508, 0.2071], ["O", 0.3, 0.8091, 0.6957], ["O", 0.7584, 0.3459, 0.5679], ["O", 0.8039, 0.5268, 0.1479], ["Si", 0.4178, 0.0941, 0.732], ["O", 0.3298, 0.6794, 0.0723], ["O", 0.7524, 0.2117, 0.3091], ["Hf", 0.2075, 0.8758, 0.2289], ["O", 0.2446, 0.8112, 0.3997], ["Si", 0.7328, 0.0599, 0.3598], ["O", 0.3525, 0.2387, 0.1453], ["O", 0.6973, 0.5859, 0.5375], ["O", 0.5551, 0.7962, 0.0943], ["O", 0.4267, 0.2231, 0.6754], ["O", 0.4673, 0.0449, 0.0835], ["Hf", 0.6299, 0.28, 0.4257], ["Hf", 0.6167, 0.9503, 0.5661], ["Si", 0.6357, 0.654, 0.6528], ["Hf", 0.0477, 0.5362, 0.6775], ["O", 0.9187, 0.4921, 0.5279], ["Hf", 0.3187, 0.6202, 0.6887], ["O", 0.873, 0.0244, 0.357], ["O", 0.6061, 0.7824, 0.609], ["O", 0.1972, 0.9244, 0.0481], ["O", 0.6334, 0.8411, 0.8699], ["O", 0.9628, 0.6377, 0.7783], ["Hf", 0.0285, 0.0032, 0.4749], ["O", 0.1546, 0.6898, 0.2426], ["Hf", 0.0463, 0.018, 0.0112], ["O", 0.7292, 0.4371, 0.3686]]}, "structure_after_r2scan": {"lattice_angstrom": [[11.369, -0.054, -0.121], [-0.054, 11.36, 0.053], [-0.121, 0.053, 11.006]], "sites_fractional": [["O", 0.0332, 0.8584, 0.0796], ["O", 0.6137, 0.6719, 0.3114], ["O", 0.709, 0.102, 0.9471], ["O", 0.7211, 0.6545, 0.7924], ["Hf", 0.9247, 0.2811, 0.5864], ["Si", 0.7801, 0.4736, 0.5139], ["O", 0.2051, 0.0474, 0.2304], ["Hf", 0.3222, 0.4041, 0.2339], ["O", 0.6033, 0.0551, 0.2535], ["O", 0.3538, 0.668, 0.5355], ["Hf", 0.8908, 0.887, 0.2052], ["O", 0.5334, 0.0448, 0.7388], ["Si", 0.2135, 0.1707, 0.1587], ["O", 0.3198, 0.4621, 0.6659], ["O", 0.1276, 0.1742, 0.042], ["Hf", 0.2118, 0.6061, 0.4252], ["Hf", 0.7869, 0.3427, 0.1873], ["Hf", 0.2619, 0.9097, 0.8387], ["O", 0.86, 0.2572, 0.0534], ["Hf", 0.5748, 0.9985, 0.9081], ["O", 0.6773, 0.9288, 0.4135], ["Si", 0.0822, 0.342, 0.3416], ["O", 0.4749, 0.8121, 0.4218], ["Hf", 0.9804, 0.5726, 0.1907], ["O", 0.8762, 0.71, 0.229], ["O", 0.9283, 0.1061, 0.8723], ["O", 0.4315, 0.0081, 0.5484], ["O", 0.042, 0.8982, 0.3085], ["O", 0.4173, 0.8717, 0.9354], ["O", 0.1829, 0.5163, 0.8373], ["O", 0.1866, 0.4284, 0.3947], ["O", 0.0268, 0.2564, 0.4421], ["O", 0.896, 0.0324, 0.0815], ["Hf", 0.5624, 0.8632, 0.2732], ["O", 0.7475, 0.9875, 0.6888], ["O", 0.5068, 0.4098, 0.8634], ["O", 0.3932, 0.4708, 0.0728], ["O", 0.7171, 0.8544, 0.1804], ["O", 0.5159, 0.5892, 0.6827], ["O", 0.3054, 0.0614, 0.7495], ["Si", 0.4882, 0.5102, 0.9648], ["Hf", 0.7024, 0.6652, 0.1429], ["Hf", 0.2366, 0.5784, 0.0036], ["Hf", 0.3232, 0.8606, 0.5101], ["O", 0.9673, 0.8866, 0.5782], ["O", 0.06, 0.626, 0.0368], ["O", 0.1733, 0.2688, 0.258], ["Si", 0.7598, 0.7614, 0.8812], ["O", 0.3758, 0.5483, 0.3357], ["Hf", 0.9149, 0.9785, 0.7196], ["Si", 0.4066, 0.8153, 0.0726], ["O", 0.0763, 0.9323, 0.8277], ["O", 0.9499, 0.1097, 0.5979], ["O", 0.1879, 0.4841, 0.1522], ["O", 0.3943, 0.6074, 0.8978], ["O", 0.4805, 0.2949, 0.3137], ["O", 0.8223, 0.71, 0.0022], ["O", 0.9747, 0.3971, 0.2605], ["Hf", 0.5039, 0.618, 0.442], ["Hf", 0.5188, 0.1883, 0.1576], ["O", 0.605, 0.5648, 0.0242], ["O", 0.8728, 0.8355, 0.8298], ["O", 0.1903, 0.975, 0.5019], ["Hf", 0.0178, 0.7447, 0.9071], ["O", 0.5298, 0.439, 0.5097], ["O", 0.015, 0.3387, 0.7183], ["O", 0.6304, 0.3099, 0.1157], ["O", 0.1511, 0.6127, 0.6012], ["Hf", 0.4702, 0.4015, 0.6847], ["Si", 0.8399, 0.1335, 0.9868], ["O", 0.6524, 0.1247, 0.4883], ["O", 0.1933, 0.734, 0.8625], ["O", 0.3926, 0.9049, 0.1897], ["O", 0.3198, 0.8172, 0.6908], ["O", 0.7483, 0.3446, 0.5848], ["O", 0.8063, 0.513, 0.1525], ["Si", 0.415, 0.0959, 0.6666], ["O", 0.287, 0.7345, 0.0939], ["O", 0.7418, 0.2184, 0.3205], ["Hf", 0.1953, 0.8742, 0.2041], ["O", 0.244, 0.7816, 0.3592], ["Si", 0.7163, 0.0701, 0.3598], ["O", 0.3411, 0.2343, 0.1382], ["O", 0.7086, 0.5885, 0.5607], ["O", 0.5297, 0.7593, 0.1143], ["O", 0.4457, 0.2311, 0.6321], ["O", 0.4835, 0.0855, 0.0212], ["Hf", 0.6124, 0.2975, 0.4369], ["Hf", 0.6154, 0.9557, 0.5806], ["Si", 0.6415, 0.6565, 0.6725], ["Hf", 0.0532, 0.5104, 0.7104], ["O", 0.9208, 0.4761, 0.5421], ["Hf", 0.3073, 0.6316, 0.7241], ["O", 0.8549, 0.0243, 0.3386], ["O", 0.6114, 0.7847, 0.6215], ["O", 0.2202, 0.9536, 0.0124], ["O", 0.6529, 0.8448, 0.9069], ["O", 0.963, 0.6207, 0.7969], ["Hf", 0.0246, 0.9967, 0.4609], ["O", 0.0707, 0.6291, 0.3274], ["Hf", 0.0575, 0.023, 0.989], ["O", 0.7302, 0.4357, 0.3787]]}, "notes_on_the_results": {"known_limit": "Against 12 measured cases on GaN and SiC, ten of this method's conduction edges were within about 0.8 eV, as often high as low. MgO's was about 3 eV too low, and that of an oxide of Al and Ti 1.5 eV too high. So a change in the barrier for electrons between insulators was no better than predicting none. "}, "run_times": ["r²SCAN and HSE06 on the channel's crystal in our DFT code (4 atoms): 11 s on 16 vCPUs (Intel Xeon).", "melt, quench and vibrations of the glass with PET-MAD, 6 runs (102 atoms): 1,969 to 2,621 s each on 4 vCPUs (AMD EPYC).", "r²SCAN relaxation of the glass in our DFT code, 6 runs (102 atoms): 174 to 953 s each on 16 vCPUs (AMD EPYC, Intel Xeon).", "levels of the glass in our DFT code, once with HSE06 and twice with dielectric-dependent PBE0, 6 runs (102 atoms): 341 to 704 s each on 16 vCPUs (AMD EPYC, Intel Xeon).", "melt and quench of the insulator on the channel with PET-MAD, 10 runs (288 atoms): 689 to 1,713 s each on 16 vCPUs (AMD EPYC, Intel Xeon).", "r²SCAN relaxation of the stack in our DFT code, 10 runs (378 atoms): 384 to 1,219 s each on 16 vCPUs (AMD EPYC, Intel Xeon)."]}